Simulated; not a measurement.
{"formula": "C20H20F6O4PS12", "space_group": "P-1", "property": "plasma frequency and Fermi velocity", "method": {"name": "r²SCAN+rVV10", "program": "The DFT code and BoltzTraP2 26.3.1", "known_error": "In our tests on 28 metals, its plasma frequencies missed the measured ones by 13% in the median and were mostly too high, most of all in the magnets Fe and FeSn, at 1.7 and 2.6 times the measured."}, "notes": ["BoltzTraP2 interpolated the bands from 1346 irreducible k-points. The sums over the Fermi surface are at 300 K, without spin–orbit coupling. The plasma frequency is Drude's, unscreened. All electrons are taken to have one mean free path λ, which isn't calculated. Correlations that make electrons heavier are left out."], "caution": "Some of these results are doubtful; see the notes after them.", "structure": {"cell": {"a": 5.662, "b": 8.867, "c": 15.851, "alpha": 101.98, "beta": 97.56, "gamma": 106.81}, "sites": [["C", "2i", 0.2915, 0.6058, 0.093], ["C", "2i", 0.3202, 0.4289, 0.1796], ["C", "2i", 0.3444, 0.9613, 0.2574], ["C", "2i", 0.3751, 0.369, 0.6416], ["C", "2i", 0.3702, 0.9733, 0.7257], ["C", "2i", 0.3938, 0.527, 0.3569], ["C", "2i", 0.3991, 0.5342, 0.8206], ["C", "2i", 0.4292, 0.3431, 0.903], ["C", "2i", 0.496, 0.162, 0.4158], ["C", "2i", 0.4956, 0.2539, 0.4964], ["H", "2i", 0.1919, 0.5007, 0.0369], ["H", "2i", 0.2209, 0.3244, 0.1229], ["H", "2i", 0.2174, 0.7045, 0.0877], ["H", "2i", 0.2568, 1.0273, 0.2194], ["H", "2i", 0.2852, 0.0572, 0.7028], ["H", "2i", 0.274, 0.8313, 0.225], ["H", "2i", 0.3289, 0.2356, 0.8483], ["H", "2i", 0.3489, 0.6452, 0.8261], ["H", "2i", 0.3037, 0.9475, 0.7845], ["H", "2i", 0.384, 0.3167, 0.964], ["P", "1a", 0, 0, 0], ["O", "2i", 0.2405, 0.5629, 0.1732], ["O", "2i", 0.3359, 0.4743, 0.892], ["S", "2i", 0.1854, 0.3856, 0.718], ["S", "2i", 0.2249, 0.3553, 0.2714], ["S", "2i", 0.2527, 0.9811, 0.3636], ["S", "2i", 0.246, 0.2016, 0.5499], ["S", "2i", 0.2521, 0.5748, 0.4453], ["S", "2i", 0.2632, 0.7819, 0.6405], ["F", "2i", 0.0271, 0.8274, 0.0099], ["F", "2i", 0.0714, 0.967, 0.9034], ["F", "2i", 0.2945, 0.0903, 0.0451]], "relaxed_in": "r²SCAN+rVV10", "starting_structure": "a measured one from the Crystallography Open Database"}, "values": {"plasma_frequency_eV": 0.72, "rms_fermi_velocity_1e5_m_per_s": 1.66, "resistivity_times_mean_free_path_1e-16_ohm_m2": 169, "lowest_plasma_frequency_eV": 0.02, "highest_plasma_frequency_eV": 1.16, "resistivity_times_mean_free_path_along_best_axis_1e-16_ohm_m2": 71.5, "resistivity_times_mean_free_path_along_worst_axis_1e-16_ohm_m2": null}, "ground_state": {"method": "r²SCAN+rVV10", "program": "dft", "energy_above_hull_meV_per_atom": 219, "magnetic_order": "none"}, "notes_on_the_results": {"notes": ["The plasma frequency is 1.16 eV at 12° from the normal to the bc plane, 0.47 along b and 0.02 normal to the ab plane, with a root mean square of 0.72. On their own k-mesh, these sums have 0.083 states per eV and atom at the Fermi level.", "The resistivity times λ is 71.5 × 10⁻¹⁶ Ω m² at 12° from the normal to the bc plane, 267 at 2° from b and over 100000 normal to the ab plane, with a harmonic mean of 169. A product of over 999 isn't given as a value, since it is only rough, and the k-mesh's noise can make it far too low.", "A plasma frequency under 0.2 eV may be mostly the k-mesh's noise.", "The remaining notes are on the crystal's structure and ground state.", "Its volume ends 5% smaller than in the measured structure from which it began. The calculation leaves out thermal and zero-point expansion.", "The ground state's Fermi level lies about 0.6 eV above a gap of about 0.7 eV, with 3 electrons between them for every 63 atoms, and about 0.2 eV below a gap of about 1.8 eV, with 1 hole between them for every 63 atoms. A functional without exact exchange, or a high symmetry, can spread out a carrier that the real crystal traps."]}, "run_times": {"this_property": ["r²SCAN+rVV10 single point with band energies, 7 runs (63 atoms, 80 k-points): from 1.7 min (bands at 164 k-points) to 4.8 min (bands at 1,346 k-points) on 16 vCPUs (Intel Xeon), summing to 23 min.", "BoltzTraP2, band interpolation and Boltzmann transport, 4 runs (63 atoms, 2 bands): from 2 s (61 irreducible k-points) to 8 s (1,346 irreducible k-points) on 4 vCPUs (Intel Xeon), summing to 15 s.", "Together these used 6.1 vCPU-hours."]}}